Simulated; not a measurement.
{"formula": "ScPdAg2", "space_group": "Pmmn", "property": "Bader charges", "method": {"name": "r²SCAN, with Bader's analysis of the density", "program": "our DFT code", "known_error": "In our tests on over 100 crystals, our DFT code's and VASP's mean charges of an element differed by 0.01 e in the median, and by about 0.3 e at most, in perchlorates, where our DFT code's match a calculation with all the electrons."}, "notes": ["A Bader charge is not an oxidation state: in a salt it's usually smaller, and in an alloy it also counts how the atoms share the space.", "Our own script averages the atoms' charges, and gives any maximum of the density on a bond between two like atoms of a non-metal or metalloid to those atoms.", "Electrons between the atoms, as in an electride, count as an atom's unless the density has a maximum there."], "structure": {"origin_choice": 2, "cell": {"a": 4.811, "b": 5.487, "c": 5.218}, "sites": [["Sc", "2a", 0.25, 0.25, 0.1309], ["Pd", "2b", 0.25, 0.75, 0.1515], ["Ag", "4e", 0.25, 0.5021, 0.6462]], "relaxed_in": "r²SCAN", "starting_structure": "a calculated one from the Alexandria database"}, "values": {"mean_charges_e": {"Sc": 1.62, "Pd": -0.86, "Ag": -0.38}, "mean_basin_volumes_Å3": {"Sc": 10.8, "Pd": 20.5, "Ag": 18.8}}, "ground_state": {"method": "r²SCAN", "program": "our DFT code", "energy_above_hull_meV_per_atom": 6, "magnetic_order": "none"}, "run_times": {"this_property": ["Our DFT code, r²SCAN single point with Bader charges (8 atoms, 640 k-points): 23 s on 4 vCPUs (AMD EPYC)."]}}